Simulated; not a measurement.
{"series": "Selective deposition: a molecule's loss from a layer of Hacac [acetylacetone (enol)] on each surface, by heat", "what_changes": "the surface", "about": "These values are gathered from the members' own records, and the series may have further members that aren't given here. A pair of members is compared in the methods that have both. The methods disagree on it if two put it in opposite orders, each by more than any stated margin, and it's otherwise too close to tell if one is within that margin. Signs are counted likewise. A percentage is null where the mean size is within the margin. Agreement between methods doesn't show that they're right.", "quantities": [{"quantity": "the energy of the fastest reaction's top, from the reactants, in eV", "methods_and_checks": ["Each member is the first loss from one small, full layer, of a molecule from its better-held half (or of the nearest pairs, for a disulfide). A molecule's going back as it came is left out of the losses by heat. Which sorts were searched depends on what lies near those molecules, such as a proton of the face's, so a difference between members may be their packings' doing. A lower path, or another reaction altogether, may exist. Plane-wave PAW DFT on slabs in the DFT code. Learned potentials proposed the structures, r²SCAN+rVV10 converged them, and any other method is a single point on those. Energies have no zero-point terms. The fastest of the searched reactions is taken for each member, by transition-state theory at 250 °C and 10 Pa, so its sort can change along the series. No rate can exceed the gas's collisions with a site. A star marks what is bound to the surface, and an amorphous face is one small patch, whose sites may not be typical. A product can fall back until its by-product leaves, or until a further step uses it up, which is assumed to take a second. An H atom that splits off an arriving molecule on a metal is assumed not to return. This method's transition states missed our check against measurements: r²SCAN+rVV10 put 18 of 19, mostly of small molecules on silicon and metals, lower against the gas than experiments do, and was off by 0.38 eV on average (76% of their mean size, or 3.7 decades in a rate at 250 °C), and rev-vdW-DF2 by 0.30 eV (59%). A second check judged r²SCAN+rVV10's mean errors by pass marks that we fixed beforehand. Its measurements are mostly of small molecules, and its desorptions mostly of weakly bound ones, near 200 K. The 55 free-energy barriers to desorption from metals were 22% off, mostly too high, which passes, but is no better than guessing one value for all (rev-vdW-DF2 was 30% off, mostly too low, and misses). Without Au and Ag r²SCAN+rVV10's error is 32%, which would miss. The 31 on bare oxides and graphite were 18% off, which passes (rev-vdW-DF2 was 29% off, and misses). The 20 prefactors of desorption were 1.5 decades off, mostly too high, which only just passes, but is no better than guessing one value for all. The 16 free-energy barriers to a first reaction on metals were 26% off, mostly too low, which misses (rev-vdW-DF2 was 26% off, mostly too low, and misses). The 14 free-energy barriers to a layer's decomposition on metals were 51% off, mostly too high, which misses, and is no better than guessing one value for all (rev-vdW-DF2 was 50% off, and misses). The worst was four times too high, in a perfect layer that left its fragments no free site, and 3 more layers gave no value. The 10 chances that a precursor reacts at a collision were 4.2 decades off, too high in 8, which misses, and is no better than guessing one value for all (rev-vdW-DF2 was 4.0 decades off, too high in 8, and misses). About half of those references are our estimates from the dose that saturates a face, whereas the calculation is for its best site. The 12 chances that H₂ or CH₄ reacts at a collision with a metal were 1.6 decades off, too high in 12, which passes (rev-vdW-DF2 was 1.0 decades off, too high in 10, and passes). The 43 full layers' densities were 27% off, which misses. On metals the outcome was right for 42 of 43 molecules that react on heating, and 18 of 27 that leave whole, which misses. Another 5 of its slowest cases hadn't ended. No rate was checked for a precursor of Mo, Ru or Hf, on a native oxide, or for any precursor on a layer. These are calculated steps on ideal slabs, and no forecast of whether or where a film grows, even where the methods agree. A rule that we built on such steps called 22 of 50 published cases of selective deposition rightly (44%), where always saying “no selectivity” gets 25."], "members": [{"member": "Cu₂O(100) with 5.6 bridging OH per nm² (a model of copper's native oxide)", "note": "C₅H₇O₂* + H* → Hacac. Its saddle is very loose, or another motion's. In r²SCAN+rVV10 its products lie 1.17 eV above that top, which can matter more to its rate.", "r²SCAN+rVV10": 1.87, "rev-vdW-DF2": 1.81, "optB88-vdW": 1.86, "HSE06-D3(BJ)": 2.37}, {"member": "a disordered RuO₂ layer on Ru(0001), with 3.8 OH per nm² (a model of ruthenium's native oxide)", "note": "C₅H₇O₂* + H* → Hacac. A stretch of its way has no located saddle, and a higher one may lie there. In r²SCAN+rVV10 its products lie 0.58 eV above that top, which can matter more to its rate. The step C₅H₇O₂* + H* → Hacac uses up a cell's 2 remaining acidic H, so by itself it can take at most 2 of its 4 molecules, and only thins the layer. The layer is crowded, in that its weakest molecule gains 1.1 eV less than a lone one in r²SCAN+rVV10. Any one molecule's loss can relieve that, so a fast loss may only thin the layer.", "r²SCAN+rVV10": 2.3, "rev-vdW-DF2": 2.32, "optB88-vdW": 2.38}, {"member": "amorphous Al₂O₃ with 7.2 OH per nm²", "note": "C₅H₇O₂* + H* → Hacac. The layer is crowded, in that its weakest molecule gains 0.7 eV less than a lone one in r²SCAN+rVV10. Any one molecule's loss can relieve that, so a fast loss may only thin the layer.", "r²SCAN+rVV10": 1.15, "HSE06-D3(BJ)": 1.09}, {"member": "amorphous Si₃N₄ with 4.3 NH₂ and 4.3 NH per nm²", "note": "C₅H₇O₂* + H* → Hacac. Its top is no saddle, but a structure on the way that stands in for one, so it's rough. The layer is crowded, in that its weakest molecule gains 0.3 eV less than a lone one in r²SCAN+rVV10. Any one molecule's loss can relieve that, so a fast loss may only thin the layer.", "rev-vdW-DF2": 3.66, "optB88-vdW": 3.76, "HSE06-D3(BJ)": 4.41, "ωB97M-V": 4.45}, {"member": "amorphous Ta₂O₅ with 4.7 OH per nm²", "note": "C₅H₇O₂* + H* → Hacac. A stretch of its way has no located saddle, and a higher one may lie there. The step C₅H₇O₂* + H* → Hacac uses up a cell's 2 remaining acidic H, so by itself it can take at most 2 of its 4 molecules, and only thins the layer. The layer is crowded, in that its weakest molecule gains 1.1 eV less than a lone one in r²SCAN+rVV10. Any one molecule's loss can relieve that, so a fast loss may only thin the layer.", "r²SCAN+rVV10": 1.2, "rev-vdW-DF2": 1.11, "optB88-vdW": 1.2, "HSE06-D3(BJ)": 1.16}, {"member": "amorphous TiO₂ with 4.1 OH per nm²", "note": "C₅H₇O₂* + H* → Hacac. A stretch of its way has no located saddle, and a higher one may lie there. The layer is crowded, in that its weakest molecule gains 1.0 eV less than a lone one in r²SCAN+rVV10. Any one molecule's loss can relieve that, so a fast loss may only thin the layer.", "rev-vdW-DF2": 0.4, "optB88-vdW": 0.34, "HSE06-D3(BJ)": 0.39, "ωB97M-V": 0.49}, {"member": "hydroxylated monoclinic ZrO₂(-111), with 4.5 bridging OH per nm²", "note": "C₅H₇O₂* + H* → Hacac. Its top is no saddle, but a structure on the way that stands in for one, so it's rough. The step C₅H₇O₂* + H* → Hacac uses up a cell's 2 remaining acidic H, so by itself it can take at most 2 of its 4 molecules, and only thins the layer. The layer is crowded, in that its weakest molecule gains 0.6 eV less than a lone one in r²SCAN+rVV10. Any one molecule's loss can relieve that, so a fast loss may only thin the layer.", "rev-vdW-DF2": 2.48, "optB88-vdW": 2.65, "HSE06-D3(BJ)": 2.74, "ωB97M-V": 3.04}, {"member": "wurtzite CoO(0001) with 5.7 bridging OH per nm² (a model of cobalt's native oxide)", "note": "C₅H₇O₂* + H* → Hacac. In r²SCAN+rVV10 its products lie 1.03 eV above that top, which can matter more to its rate. On the cobalt oxide, rev-vdW-DF2 and optB88-vdW nearly close the slab's gap (to 0.1 and 0.2 eV, against 0.9 in r²SCAN+rVV10 and 2.6 in HSE06-D3(BJ)), so their values there deserve less trust. For two layers' loss by heat they put the products 0.4 to 1.1 eV (18 to 36%) below r²SCAN+rVV10's, where HSE06-D3(BJ) put them 0.3 eV above.", "r²SCAN+rVV10": 1.91, "rev-vdW-DF2": 1.35, "optB88-vdW": 1.49, "HSE06-D3(BJ)": 2.14}]}, {"quantity": "the fastest reaction's effective free-energy barrier G at 250 °C, in eV, such that its rate for a site is (kT/h) exp(−G/kT)"}]}